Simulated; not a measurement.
{"formula": "Ba3P3N7", "space_group": "P2/c", "property": "surface energy and band edges", "of": {"face": "(1 0 0)", "termination": "half a plane of Ba, with N at 0.86 Å beneath it as cut"}, "method": {"name": "r²SCAN on a slab, with HSE06 for the band edges that are marked so", "program": "dft", "known_error": "In our tests on ten faces, ionisation energies were on average 0.4 eV off in HSE06 and 0.8 in r²SCAN, and up to 1.1 and 1.7 too low (MgO), and seven faces' affinities 0.3 and 0.4 eV off on average, and up to 0.9 and 1.2; the surface energy is untested."}, "notes": ["The cut leaves half of one plane on each side, and a face that ends in a whole plane can have very different values.", "The cut breaks 24.8 Ba–N (2.72 to 3.18 Å) and 3.5 Ba–P (3.18 Å) bonds per nm², for the two new faces together.", "The slab is bare and stoichiometric. A learned potential (PET-OMat) chose its cut and starting positions, from which r²SCAN relaxed it, with its middle held. A reconstruction may have been missed.", "The remaining notes are on the crystal's structure and ground state.", "The gap in r²SCAN is typically 20 to 30% too narrow, by our tests."], "values": {"surface_energy_J_per_m2": 0.95, "ionisation_energy_eV": 2.66, "electron_affinity_eV": -0.46, "ionisation_energy_hse06_eV": 3.16, "electron_affinity_hse06_eV": -0.76, "tensile_surface_stress_averaged_over_directions_N_per_m": 1.4, "outer_atoms_move_out_from_slab_middle_A": {"Ba": -0.31}}, "structure": {"cell": {"a": 7.162, "b": 7.83, "c": 7.214, "beta": 104.29}, "sites": [["Ba", "2e", 0, 0.0386, 0.25], ["Ba", "4g", 0.2387, 0.394, 0.9589], ["P", "2f", 0.5, 0.1202, 0.25], ["P", "4g", 0.3332, 0.2017, 0.577], ["N", "2f", 0.5, 0.7082, 0.25], ["N", "4g", 0.1244, 0.2772, 0.5696], ["N", "4g", 0.3342, 0.0075, 0.1059], ["N", "4g", 0.3899, 0.2509, 0.3693]], "relaxed_in": "r²SCAN", "starting_structure": "a guess, made by putting other elements into another crystal's structure, and relaxing or resizing it with learned potentials", "slab": {"atoms": 78, "thickness_A": 20.8, "surface_cell": {"a": 7.21, "b": 7.83, "gamma": 90.0}}}, "ground_state": {"method": "r²SCAN", "program": "dft", "energy_above_hull_meV_per_atom": 0, "magnetic_order": "none"}, "notes_on_the_results": {"notes": ["The slab's lowest empty level lies 1.1 eV below the crystal's conduction band. It isn't counted as a state of the face, since it is bound by under 0.7 eV, if at all, and so probably spreads into the vacuum."]}, "run_times": {"this_property": ["The learned potential PET-OMat, first guess at the structure, which DFT may not use (26 atoms): 12 s on 4 vCPUs (Intel Xeon).", "The learned potential PET-OMat, screening and relaxations of candidate slabs, 3 runs (at most 128 atoms): from 3.0 min (1 face) to 8.1 min (12 faces) on 16 vCPUs (Intel Xeon), summing to 14 min.", "r²SCAN relaxation in a fixed cell, 6 runs (9 k-points, cell with vacuum): from 18 s (78 atoms, 3 steps) to 47 s (52 atoms, 16 steps) on 16 vCPUs, summing to 2.9 min.", "r²SCAN single point, 8 runs (cell with vacuum): from 6 s (52 atoms, 9 k-points) to 19 s (78 atoms, 9 k-points) on 16 vCPUs, summing to 86 s.", "r²SCAN single point, 4 runs: from 11 s (26 atoms, 36 k-points) to 34 s (52 atoms, 4 k-points, cell with vacuum) on 4 vCPUs (Intel Xeon), summing to 92 s.", "r²SCAN single point with band energies, 3 runs (78 atoms, 9 k-points, bands at 20 k-points, cell with vacuum): 28 to 68 s each on 16 vCPUs, summing to 2.7 min.", "r²SCAN single point with band energies, 2 runs (26 atoms, bands at 1 k-point): 18 s (20 k-points) and 19 s (3×3×3 k-mesh) on 4 vCPUs (Intel Xeon).", "HSE06 single point with band energies (26 atoms, 20 k-points, bands at 6 k-points): 13 s on 16 vCPUs (AMD EPYC).", "HSE06 single point, 3 runs (52 atoms, 4 k-points, cell with vacuum): 25 to 71 s each on 16 vCPUs, summing to 2.3 min.", "Together these used 6.5 vCPU-hours.", "These runs were for 3 cuts of its faces together."]}}